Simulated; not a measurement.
{"formula": "Pt5CuZn6", "space_group": "Cmmm", "property": "plasma frequency and Fermi velocity", "method": {"name": "r²SCAN", "program": "The DFT code and BoltzTraP2 26.3.1", "known_error": "In our tests on 28 metals, its plasma frequencies missed the measured ones by 13% in the median and were mostly too high, most of all in the magnets Fe and FeSn, at 1.7 and 2.6 times the measured."}, "notes": ["BoltzTraP2 interpolated the bands from 228 irreducible k-points. The sums over the Fermi surface are at 300 K, without spin–orbit coupling. The plasma frequency is Drude's, unscreened. All electrons are taken to have one mean free path λ, which isn't calculated. Correlations that make electrons heavier are left out."], "caution": "The crystal's structure or ground state is in some doubt; see the notes after the results.", "values": {"plasma_frequency_eV": 6.61, "rms_fermi_velocity_1e5_m_per_s": 10.2, "resistivity_times_mean_free_path_1e-16_ohm_m2": 12.2, "lowest_plasma_frequency_eV": 5.8, "highest_plasma_frequency_eV": 7.88, "resistivity_times_mean_free_path_along_best_axis_1e-16_ohm_m2": 9.04, "resistivity_times_mean_free_path_along_worst_axis_1e-16_ohm_m2": 15.5}, "structure": {"cell": {"a": 3.973, "b": 11.946, "c": 7.048}, "sites": [["Pt", "2a", 0, 0, 0], ["Pt", "4i", 0, 0.3335, 0], ["Pt", "4j", 0, 0.3395, 0.5], ["Cu", "2d", 0, 0, 0.5], ["Zn", "4l", 0, 0.5, 0.249], ["Zn", "8n", 0, 0.167, 0.2513]], "relaxed_in": "r²SCAN", "starting_structure": "a calculated one from the Alexandria database"}, "ground_state": {"method": "r²SCAN", "program": "dft", "energy_above_hull_meV_per_atom": 6, "magnetic_order": "none"}, "notes_on_the_results": {"notes": ["The plasma frequency is 7.88 eV along c, 5.94 along b and 5.80 along a, with a root mean square of 6.61. On their own k-mesh, these sums have 0.23 states per eV and atom at the Fermi level.", "The resistivity times λ is 9.04 × 10⁻¹⁶ Ω m² along c, 14.4 along a and 15.5 along b, with a harmonic mean of 12.2.", "The remaining notes are on the crystal's structure and ground state.", "Another structure of this formula, one built by analogy with a form of Mg₆Pt₅Cu, in space group P2/m, lies 6 meV per atom below the crystal."]}, "run_times": {"this_property": ["r²SCAN single point with band energies, 3 runs (12 atoms, 300 k-points): from 13 s (bands at 88 k-points) to 23 s (bands at 320 k-points) on 16 vCPUs, summing to 53 s.", "BoltzTraP2, band interpolation and Boltzmann transport, 2 runs (12 atoms): 10 s (7 bands, 228 irreducible k-points) and 11 s (6 bands, 88 irreducible k-points) on 4 vCPUs (AMD EPYC).", "Together these used 16 vCPU-minutes."]}}